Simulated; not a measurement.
{"formula": "Ba2NiZn6", "space_group": "P-3m1", "property": "electric field gradients and quadrupole couplings", "method": {"name": "r²SCAN", "program": "our DFT code", "known_error": "In our tests on 74 crystals, 83 quadrupole couplings of various elements lay typically 10% from the measured ones, and within 25% four times in five, though small ones can be far off."}, "notes": ["The gradients are for atoms at rest. Vzz is the tensor's principal value of largest size. A coupling is the size of eQVzz/h, for the isotope's tabulated quadrupole moment Q (Stone, IAEA, INDC(NDS)-0833, 2021).", "The gradient at Ni is less sure than the known error says. In our repeats of gradients over 0.3 × 10²¹ V/m² that passed our other checks, our DFT code's and VASP's sizes differed by over a quarter at 17 of 48 sites of Ni and 12 of 44 of Ir, against 4% of all others."], "caution": "Some of these results are doubtful; see the notes after them.", "values": {"sites": {"Ba": {"Vzz_1e21_V_per_m2": 0.12, "asymmetry": 0.0, "isotope": "137Ba", "quadrupole_coupling_size_MHz": 0.659, "highest_NQR_line_MHz": 0.33}, "Ni": {"Vzz_1e21_V_per_m2": -0.29, "asymmetry": 0.0, "isotope": "61Ni", "quadrupole_coupling_size_MHz": 1.12, "highest_NQR_line_MHz": 0.562}, "Zn": {"Vzz_1e21_V_per_m2": -4.66, "asymmetry": 0.39, "Vzz_axis": "towards a neighbouring Ni", "isotope": "67Zn", "quadrupole_coupling_size_MHz": 13.7, "highest_NQR_line_MHz": 4.0}}}, "structure": {"cell": {"a": 6.618, "c": 5.574}, "sites": [["Ba", "2d", "1/3", "2/3", 0.1823], ["Ni", "1a", 0, 0, 0], ["Zn", "6i", 0.1422, 0.8578, 0.6826]], "relaxed_in": "r²SCAN", "starting_structure": "a calculated one from the Alexandria database"}, "ground_state": {"method": "r²SCAN", "program": "our DFT code", "energy_above_hull_meV_per_atom": 136, "magnetic_order": "none"}, "notes_on_the_results": {"notes": ["At Ba and Ni, a coarser mesh of k-points may change the gradient by up to a quarter, or by 0.04 × 10²¹ V/m² where it is small."]}, "run_times": {"this_property": ["Our DFT code, r²SCAN single point with electric field gradients, 2 runs (9 atoms): 13 s (1,125 k-points) and 27 s (2,205 k-points) on 16 vCPUs (Intel Xeon)."]}}